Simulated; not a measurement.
{"formula": "LiUTa2N4", "space_group": "P2/m", "property": "relaxed structure and formation energy", "method": {"name": "r²SCAN", "program": "dft", "known_error": "On compounds of Pa to Cm in our tests, with or without rVV10, it missed over 50 measured formation enthalpies by 0.07 to 0.08 eV per atom and 147 volumes by 2.2% on average. Its competing phases and elements may have used any of our builds. Put on one zero, their energies agreed within 0.13 meV per atom in nine of ten, but about one magnetic run in fifty ended in another state."}, "notes": ["A learned potential took the relaxation's first steps, and DFT finished it. No distortion of lower symmetry was looked for, except any that an order of spins or orbitals brings, so the crystal may be unstable against one.", "The values with spin–orbit coupling rest on a further run, with no atom moved and the spins started along c. All the others leave it out. With Pa to Cm we haven't tested the coupling's effect on the formation energy against measurement, and it can differ much between functionals and between programs.", "The hull is built from a list of measured and predicted phases of these elements, in the same method. Most of those were relaxed by a learned potential and then loosely by DFT, which in a few left the potential's cell as it was.", "In our tests the cohesive energies of 22 transition metals missed by 0.4 eV per atom on average, and a compound carries its elements' errors in proportion.", "In our tests the cohesive energies of Th to Cm missed by up to 1 eV per atom.", "The states at the Fermi level are averaged over about 0.1 eV.", "A label such as Ta1 counts that element's sites, in the structure's order.", "The formation energy is relative to bcc Li, α-U, bcc Ta and N₂ molecules.", "Our list of phases has no other structure of this formula, so none was compared.", "A partly filled 5f shell has several states in r²SCAN, and a calculation can end in one that is up to 0.1 eV per atom above the lowest, with another gap and another ranking of the magnetic orders. In our tests, r²SCAN's volumes for metals with moments on uranium ran from 4% too small to 7% too large. In our tests against measurement, r²SCAN bound U₂N₃ too strongly, by 0.12 to 0.15 eV per atom, though it had UN's formation energy right.", "The moments on uranium are the spins alone, without the orbital moment, which opposes the spin and is usually as large or larger. The real moments on uranium, and their order, may be quite different, and in many such metals they vanish.", "Uranium has no stable isotope, so this crystal is radioactive.", "DFT can miss strong correlation in the 5f bands of uranium, so the real states at the Fermi level may be quite different.", "r²SCAN can give a metal moments that are too large, or that the real one lacks, and can choose the wrong order."], "values": {"formation_energy_eV_per_atom": -1.369, "energy_above_hull_meV_per_atom": 48, "cohesive_energy_eV_per_atom": 6.63, "band_gap_eV": 0.0, "states_at_fermi_level_per_eV_per_atom": 0.31, "unenhanced_sommerfeld_coefficient_mJ_per_K2_per_mol_of_atoms": 0.72, "density_g_per_cm3": 12.2, "volume_Å3_per_atom": 11.28, "magnetic_order": "antiferromagnetic", "kind_of_order_is_decided_in_this_method": true, "net_moment_μB_per_formula_unit": 0.0, "formation_energy_with_spin_orbit_eV_per_atom": -1.38, "band_gap_with_spin_orbit_eV": 0.0, "states_at_fermi_level_with_spin_orbit_per_eV_per_atom": 0.34, "dimensions_of_bonding": 3, "is_polar": false, "nearest_neighbours_Å": {"Ta–N": 2.14, "Li–N": 2.18, "U–N": 2.27}, "neighbours": {"Li": "6 N (2 at 2.18 and 4 at 2.35 Å) [LiN₆ octahedron, angles 85 to 95°]", "U": "6 N (2 at 2.27 and 4 at 2.36 Å), 4 Li at 3.14 Å, 2 U at 3.16 Å and 6 Ta (4 at 3.18 and 2 at 3.24 Å) [UN₆ octahedron, angles 84 to 96°]", "Ta1": "6 N (2 at 2.14 and 4 at 2.17 Å), 6 Ta (4 at 3.14 and 2 at 3.16 Å), 4 Li at 3.18 Å and 2 U at 3.24 Å [TaN₆ octahedron, angles 87 to 93°]", "Ta2": "6 N (4 at 2.19 and 2 at 2.23 Å), 6 Ta (4 at 3.14 and 2 at 3.16 Å) and 4 U at 3.18 Å [TaN₆ octahedron, angles 87 to 93°]", "N1": "3 Ta (2 at 2.17 and 1 at 2.23 Å), 1 Li at 2.18 Å and 2 U at 2.36 Å", "N2": "3 Ta (1 at 2.14 and 2 at 2.19 Å), 1 U at 2.27 Å and 2 Li at 2.35 Å"}, "shortest_distances_of_other_pairs_Å": {"Li–Li": 3.16}, "lowest_mixture_of_other_formulas": [{"formula": "LiTa3N4", "space_group": "Pnn2", "share_of_atoms": 0.5, "formation_energy_eV_per_atom": -1.379, "structure_is_from": "the Materials Project"}, {"formula": "LiUN2", "space_group": "I4_1/amd", "share_of_atoms": 0.25, "formation_energy_eV_per_atom": -1.425, "structure_is_from": "the Materials Project"}, {"formula": "UTaN2", "space_group": "Pnma", "share_of_atoms": 0.25, "formation_energy_eV_per_atom": -1.486, "structure_is_from": "the Materials Project"}], "energy_above_that_mixture_meV_per_atom": 48}, "structure": {"cell": {"a": 5.416, "b": 3.159, "c": 5.525, "beta": 107.31}, "sites": [["Li", "1a", 0, 0, 0], ["U", "1e", 0.5, 0.5, 0], ["Ta", "1f", 0, 0.5, 0.5], ["Ta", "1g", 0.5, 0, 0.5], ["N", "2m", 0.226, 0, 0.7328], ["N", "2n", 0.2596, 0.5, 0.2746]], "relaxed_in": "r²SCAN", "before_relaxation": {"source": "a calculated one from the Alexandria database", "space_group": "P2/m", "cell": {"a": 5.406, "b": 3.182, "c": 5.529, "beta": 107.79}, "sites": [["Li", "1a", 0, 0, 0], ["U", "1e", 0.5, 0.5, 0], ["Ta", "1f", 0, 0.5, 0.5], ["Ta", "1g", 0.5, 0, 0.5], ["N", "2m", 0.23, 0, 0.7381], ["N", "2n", 0.2591, 0.5, 0.2697]]}}, "notes_on_the_results": {"notes": ["Through its 6 N, Li shares edges with 2 Li, 4 U and 6 Ta, and corners with 6 Ta. Through its 6 N, U shares edges with 4 Li, 2 U and 6 Ta, and corners with 6 Ta. Through its 6 N, Ta1 shares edges with 4 Li, 2 U and 6 Ta, and corners with 6 U. Through its 6 N, Ta2 shares edges with 2 Li, 4 U and 6 Ta, and corners with 6 Li."]}, "run_times": {"relaxation_and_ground_state": ["The learned potential PET-OMat, first guess at the structure, which DFT may not use (8 atoms): 9 s on 4 vCPUs (AMD EPYC).", "r²SCAN single point, 10 runs (8 atoms): from 9 s (120 k-points, spin-polarised) to 30 s (336 k-points, spin-polarised, light settings) on 4 vCPUs, summing to 3.4 min.", "r²SCAN single point, 12 runs (spin-polarised): from 9 s (16 atoms, 168 k-points, light settings) to 34 s (16 atoms, 192 k-points, light settings) on 16 vCPUs, summing to 3.6 min.", "r²SCAN relaxation, 5 runs (spin-polarised): from 72 s (8 atoms, 960 k-points, 4 steps) to 4.2 min (8 atoms, 420 k-points, 7 steps) on 16 vCPUs, summing to 13 min.", "r²SCAN single point with band energies (16 atoms, 480 k-points, bands at 336 k-points, spin-polarised): 2.3 min on 16 vCPUs (Intel Xeon).", "r²SCAN single point with density of states (16 atoms, 135 k-points, 1,080-point k-mesh for the density of states, spin-polarised): 20 s on 16 vCPUs (Intel Xeon).", "r²SCAN+SOC single point with density of states (16 atoms, 135 k-points, 1,080-point k-mesh for the density of states): 95 s on 16 vCPUs (Intel Xeon).", "Together these used 5.7 vCPU-hours."]}}